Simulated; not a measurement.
{"formula": "TiNiSn", "space_group": "F-43m", "property": "the elastic constants, and the bulk, shear and Young's moduli", "method": {"name": "small strains, starting from the crystal as relaxed in PBEsol", "program": "our DFT code", "run_in": "PBEsol", "as_run": ["Our DFT code strained the relaxed crystal, in PBEsol."], "in_general": "The cell is strained slightly along each independent direction, its atoms are relaxed, and the elastic constants are read from the stresses, in the ground state's own method and magnetic order. The moduli are Hill's means for a dense polycrystal at 0 K. They say how a perfect crystal gives at first, and nothing of when it yields or breaks. Our DFT code, VASP or ABINIT gives the forces and stresses, and our own scripts fit the constants to them. Outside our DFT code they also relax the atoms, and they correct VASP's stress for its cutoff."}, "notes": ["Our DFT code strained the relaxed crystal, in PBEsol."], "values": {"bulk_modulus_in_GPa": 139, "shear_modulus_in_GPa": 75, "Young's_modulus_in_GPa": 190}, "structure": {"cell": {"a": 5.87}, "sites": [["Ti", "4a", 0, 0, 0], ["Ni", "4c", 0.25, 0.25, 0.25], ["Sn", "4b", 0.5, 0.5, 0.5]], "relaxed_in": "PBEsol", "starting_structure": "a calculated one from the Materials Project"}, "notes_on_the_results": {"notes": ["Elastic constants in GPa (atoms relaxed under strains of about 1%): C₁₁ = 246, C₁₂ = 85.6, C₄₄ = 71.0.", "A polycrystal, by Hill's mean: bulk modulus 139 GPa, shear modulus 74.5 GPa, Young's modulus 190 GPa, Poisson's ratio 0.27."]}, "run_times": {"this_calculation": ["Our DFT code, PBEsol relaxation in a fixed cell for the elastic constants, 2 runs (3 atoms, 18×18×18 k-mesh, 4 steps): 19 to 21 s each on 16 vCPUs (AMD EPYC)."]}}